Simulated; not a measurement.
{"formula": "C9H13ClO4", "space_group": "P2_1", "property": "orbital make-up of the electronic states", "method": {"name": "r²SCAN+rVV10, with Löwdin's projections of the states", "program": "our DFT code", "known_error": "In our tests on 61 crystals, our DFT code and VASP agreed within 0.05 eV on a centre and 1 point on a share nine times in ten, but another choice of orbitals often changes a share by 10 to 60% of itself, and typically moves a centre by 0.1 eV, or by 0.3 for an early metal's d and 0.7 for a metal's p."}, "notes": ["Our DFT code projects the states on free atoms' orbitals, made orthogonal by Löwdin's method, and our own script averages over energy, so counts and shares are approximate.", "A shell's centre is the mean energy of the middle 80% of its filled states, over all its element's atoms, and its marks are the means around their 10% and 90% points. Its count includes its share of the bonds, so a formally empty shell has one too.", "What a shell has below the lowest energy that is counted, as in the 2s bands of N, O and F, is left out, so its count can be short.", "Energies are from the valence-band top, and states are counted down to −12 eV. A shell may have gaps between its marks, so its centre is a mean and needn't be a level. Weight in a distant band can pull a mark far out, and the centre too.", "The shares of the highest filled and the lowest empty state are means over any states that are degenerate with them. Those within 0.3 eV can differ, since a flatter band nearby can outweigh that state.", "The rest of the states lies in shells that aren't named, such as most elements' outer s, or in no orbital, as between the atoms.", "The remaining notes are on the crystal's structure and ground state.", "In a crystal of molecules, the gap in r²SCAN+rVV10 was typically 35 to 45% narrower than by G₀W₀ in our tests."], "structure": {"cell": {"a": 9.318, "b": 4.566, "c": 11.52, "beta": 93.87}, "sites": [["C", "2a", 0.0732, 0, 0.2375], ["C", "2a", 0.0792, 0.3804, 0.7921], ["C", "2a", 0.124, 0.932, 0.3638], ["C", "2a", 0.197, 0.5798, 0.7635], ["C", "2a", 0.2095, 0.5141, 0.9576], ["C", "2a", 0.2725, 0.0659, 0.3908], ["C", "2a", 0.2715, 0.6665, 0.8608], ["C", "2a", 0.384, 0.9595, 0.3111], ["C", "2a", 0.3936, 0.8731, 0.8797], ["H", "2a", -0.001, 0.8753, 0.4918], ["H", "2a", 0.0875, 0.161, 0.7551], ["H", "2a", 0.1382, 0.3521, 0.154], ["H", "2a", 0.1317, 0.6935, 0.3721], ["H", "2a", 0.1432, 0.8825, 0.1808], ["H", "2a", 0.2123, 0.6454, 0.6752], ["H", "2a", 0.2644, 0.3039, 0.39], ["H", "2a", 0.3606, 0.048, 0.2238], ["H", "2a", 0.3708, 1.0316, 0.9471], ["H", "2a", 0.3837, 0.7207, 0.3054], ["H", "2a", 0.4142, 0.9912, 0.8003], ["H", "2a", 0.4911, 0.0307, 0.3428], ["H", "2a", 0.4923, 0.7606, 0.9106], ["O", "2a", 0.0226, 0.0388, 0.4409], ["O", "2a", 0.0775, 0.3042, 0.2177], ["O", "2a", 0.098, 0.3476, 0.9175], ["O", "2a", 0.2495, 0.5191, 0.061], ["Cl", "2a", 0.332, 0.9809, 0.5406]], "relaxed_in": "r²SCAN+rVV10", "starting_structure": "a measured one from the Crystallography Open Database"}, "values": {"filled_shells": {"C 2p": {"electrons_per_atom": 2.7, "centre_eV": -4.6, "lower_mark_eV": -8.6, "upper_mark_eV": -1.2}, "H 1s": {"electrons_per_atom": 0.6, "centre_eV": -4.9, "lower_mark_eV": -9.5, "upper_mark_eV": -1.8}, "O 2p": {"electrons_per_atom": 4.7, "centre_eV": -3.41, "lower_mark_eV": -8.0, "upper_mark_eV": -0.5}, "Cl 3p": {"electrons_per_atom": 5.2, "centre_eV": -1.82, "lower_mark_eV": -5.1, "upper_mark_eV": -0.8}}, "shares_within_0.3_eV_of_the_valence_band_top_percent": {"O 2p": 59, "C 2p": 28, "Cl 3p": 7, "H 1s": 3, "the rest": 3}, "shares_within_0.3_eV_of_the_conduction_band_bottom_percent": {"C 2p": 72, "O 2p": 18, "H 1s": 5, "the rest": 5}, "shares_of_the_highest_filled_state_percent": {"O 2p": 64, "C 2p": 23, "Cl 3p": 9, "H 1s": 2, "the rest": 3}, "shares_of_the_lowest_empty_state_percent": {"C 2p": 72, "O 2p": 18, "H 1s": 5, "the rest": 5}}, "ground_state": {"method": "r²SCAN+rVV10", "program": "our DFT code", "energy_above_hull_meV_per_atom": 193, "magnetic_order": "none"}, "notes_on_the_results": {"notes": ["The remaining notes are on the crystal's structure and ground state.", "Its volume ends 8% smaller than in the measured structure from which it began. The calculation leaves out thermal and zero-point expansion."]}, "run_times": {"this_property": ["Our DFT code, r²SCAN+rVV10 single point with density of states (54 atoms, 54 k-points, 360-point k-mesh for the density of states): 98 s on 16 vCPUs (AMD EPYC)."]}}